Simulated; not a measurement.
{"conductor": "TiAl (L10)", "space_group": "P4/mmm (123)", "shape": "a free-standing (110) film with both faces ending in Al", "atoms_in_the_bare_cut's_repeat": "Al7Ti6", "nominal_thickness_nm_at_r²SCAN's_lattice": 1.83, "series": ["The (110) films of TiAl (L10) with both faces ending in Al", "Conductors' bare films of about 1.8 nm in thickness"], "about": "The ballistic conductance counts the channels that are open along the current, with the atoms at rest. It's the most that this perfect periodic structure could pass, with ideal contacts, and isn't a resistivity: a real line conducts far less once it's longer than a mean free path, and roughness can scatter its surface's states most.", "method": "Plane-wave PAW DFT in VASP, in r²SCAN, PBEsol and RPBE, at 450 eV, with the datasets Al and Ti_pv, about 15 Å of vacuum and no dipole correction. The structure is r²SCAN's, and in PBEsol and RPBE it's scaled evenly to that method's own bulk volume, without being relaxed again. The self-consistent run, which gives the work function, has a Gaussian smearing of 0.06 eV, and k-points that span 60 Å or more. In its fixed potential we took the bands and their slopes at 1584 k-points in r²SCAN, on a mesh that is 3 times as fine near the Fermi level. Our own script then continued each level linearly across its cell of that mesh, found the chemical potential at 300 K, and averaged the number of open channels over the electrons' energies. The bulk's values are calculated likewise, along the same direction. The nominal thickness is that of a layer that holds the conductor's atoms at the bulk's mean volume for an atom. The excess energy is at 0 K, over as much of the bulk crystal as its atoms make, with the rest as Al metal. That is a lower bound, as the conductor may form a richer compound before it can stand beside that element. 1 fΩ m² is 10⁻¹⁵ Ω m², and one quantum is 77.5 µS.", "structure_found_by": "It's a flat cut through the crystal. It keeps r²SCAN's bulk lattice along its plane, in the shortest repeat. PBEsol relaxed all its atoms, both as cut and from a shaken start with no symmetry. The shaken one ended no lower, to within 6 meV, so r²SCAN then relaxed the other. Longer repeats and other packings weren't searched, so it needn't be the lowest form, and a real film might reconstruct or break up. r²SCAN's relaxation has 0.1 eV of smearing, and k-points that span 40 Å or more. With those it also tried a start with parallel moments and one with mixed signs, and larger moments where a start didn't settle. The cell is 0.046 eV lower with moments, so it was relaxed again with them, and the other methods start from those. Each method's final run also started from larger moments, whose state is taken, with no further relaxation, if it's over 3 meV lower. Another magnetic order may be lower still.", "tests": "Our sums gave free electrons' exact conductance within 1% in one, two and three dimensions, but they can miscount at a node or a small gap, usually upwards, unless the mesh there is very fine. Several metals' bulk conductances are within about 1% of those that a second code, our DFT code, gave by another method, and CoSi's and CuAl2's within 3%. A finer mesh moved most tested bulks' by at most about 1%. In seven films, of Cu, Ru, Mo, NiAl, MoP, CoSi and NbAs, a cutoff of 600 eV, 5 Å more vacuum, denser k-points or a finer mesh for the bands moved r²SCAN's conductance by at most 1.1%, its excess energy by 0.4% and its work function by 0.03 eV (0.7%). ", "lab_check": "The conductance hasn't been checked against measurements. The work functions missed our check, on 24 clean faces of ten elements, in films of 1.5 nm or more, against Derry, Kern and Worth's recommended values (as arXiv:1902.07811 quotes them). On average r²SCAN's were 0.28 eV (5.9%) off, PBEsol's 0.20 eV (4.2%) and RPBE's 0.41 eV (8.7%), mostly too low, where our mark was 5%. Their changes between faces were 38 to 43% off, against a mark of 35%, though about 89% had the right sign.", "doubts": ["Its planes and directions are indexed in the four-atom, face-centred cell.", "Some of these results are doubtful; see the notes after them."], "results": {"r²SCAN": {"ballistic_conductance_along": {"[1-10]": {"in_quanta_of_2e2_over_h_per_nm_of_width": 13.6, "per_area_of_the_cross_section_per_fOhm_m2": 0.575, "the_bulk's_per_fOhm_m2": 0.841, "over_the_bulk's": 0.684, "quanta_with_the_chemical_potential_shifted_by_eV": {"-0.2": 13.7, "-0.1": 13.5, "+0.1": 13.8, "+0.2": 15.1}, "percent_in_the_up_spin": 52, "conductivity_over_the_bulk's_if_all_states_had_one_lifetime": 0.645}, "[001]": {"in_quanta_of_2e2_over_h_per_nm_of_width": 12.3, "per_area_of_the_cross_section_per_fOhm_m2": 0.523, "the_bulk's_per_fOhm_m2": 0.711, "over_the_bulk's": 0.735, "quanta_with_the_chemical_potential_shifted_by_eV": {"-0.2": 11.1, "-0.1": 11.5, "+0.1": 14.3, "+0.2": 16.4}, "percent_in_the_up_spin": 50, "conductivity_over_the_bulk's_if_all_states_had_one_lifetime": 0.717}}, "density_of_states_at_the_chemical_potential_per_eV_and_atom_of_the_conductor": 0.58, "the_bulk's_density_of_states": 0.778, "work_function_eV": 4.15, "excess_energy_eV_per_atom": 0.145, "excess_energy_per_nominal_surface_J_m2": 1.32, "moments_in_the_atoms'_spheres_muB": {"least": -0.22, "most": 0.73, "sum": 0.99}}, "PBEsol": {"lengths_scaled_by": 0.9942, "ballistic_conductance_along": {"[1-10]": {"in_quanta_of_2e2_over_h_per_nm_of_width": 16.8, "per_area_of_the_cross_section_per_fOhm_m2": 0.718, "the_bulk's_per_fOhm_m2": 0.887, "over_the_bulk's": 0.809, "quanta_with_the_chemical_potential_shifted_by_eV": {"-0.2": 17.6, "-0.1": 17.1, "+0.1": 16.8, "+0.2": 17.6}, "conductivity_over_the_bulk's_if_all_states_had_one_lifetime": 0.72}, "[001]": {"in_quanta_of_2e2_over_h_per_nm_of_width": 14.3, "per_area_of_the_cross_section_per_fOhm_m2": 0.611, "the_bulk's_per_fOhm_m2": 0.742, "over_the_bulk's": 0.824, "quanta_with_the_chemical_potential_shifted_by_eV": {"-0.2": 14.4, "-0.1": 14.4, "+0.1": 14.6, "+0.2": 15.3}, "conductivity_over_the_bulk's_if_all_states_had_one_lifetime": 0.715}}, "density_of_states_at_the_chemical_potential_per_eV_and_atom_of_the_conductor": 0.803, "the_bulk's_density_of_states": 0.891, "work_function_eV": 4.18, "excess_energy_eV_per_atom": 0.153, "excess_energy_per_nominal_surface_J_m2": 1.41, "moments_in_the_atoms'_spheres_muB": "none"}, "RPBE": {"lengths_scaled_by": 1.0112, "ballistic_conductance_along": {"[1-10]": {"in_quanta_of_2e2_over_h_per_nm_of_width": 16.3, "per_area_of_the_cross_section_per_fOhm_m2": 0.685, "the_bulk's_per_fOhm_m2": 0.842, "over_the_bulk's": 0.813, "quanta_with_the_chemical_potential_shifted_by_eV": {"-0.2": 16.9, "-0.1": 16.3, "+0.1": 16.8, "+0.2": 16.3}, "conductivity_over_the_bulk's_if_all_states_had_one_lifetime": 0.712}, "[001]": {"in_quanta_of_2e2_over_h_per_nm_of_width": 14.2, "per_area_of_the_cross_section_per_fOhm_m2": 0.594, "the_bulk's_per_fOhm_m2": 0.716, "over_the_bulk's": 0.829, "quanta_with_the_chemical_potential_shifted_by_eV": {"-0.2": 14.3, "-0.1": 14.2, "+0.1": 14.6, "+0.2": 15.4}, "conductivity_over_the_bulk's_if_all_states_had_one_lifetime": 0.731}}, "density_of_states_at_the_chemical_potential_per_eV_and_atom_of_the_conductor": 0.837, "the_bulk's_density_of_states": 0.905, "work_function_eV": 4.06, "excess_energy_eV_per_atom": 0.129, "excess_energy_per_nominal_surface_J_m2": 1.15, "moments_in_the_atoms'_spheres_muB": "none"}}, "agreement_on_the_conductance_per_area": {"[1-10]": {"range_across_methods_as_percent_of_their_mean": 22, "it_is": "below the bulk's in every method"}, "[001]": {"range_across_methods_as_percent_of_their_mean": 15, "it_is": "below the bulk's in every method"}}, "inside_the_film": {"about": "In r²SCAN. The shares of the conductance along [1-10] weigh each state by its projections on the atoms' spheres, which favour d orbitals.", "layers": 13, "spacings_of_the_top_layers_in_the_bulk_and_here_A": [[1.406, 1.293], [1.406, 1.419], [1.406, 1.423]], "percent_of_the_conductance_by_layer_from_the_top": [["Al", 1.6], ["Ti", 16.7], ["Al", 0.9], ["Ti", 12.9], ["Al", 0.9], ["Ti", 16.6], ["Al", 0.9], ["Ti", 16.6], ["Al", 0.9], ["Ti", 12.9], ["Al", 0.8], ["Ti", 16.7], ["Al", 1.6]]}, "structure_in_r²SCAN": {"repeat_A": [[2.8119, 0.0, 0.0], [0.0, 4.0631, 0.0]], "currents'_directions": {"[1-10]": [1.0, 0.0, 0.0], "[001]": [0.0, -1.0, 0.0]}, "atoms_A": [["Al", 0.0, 0.0, 7.609], ["Ti", 1.406, 2.032, 8.902], ["Al", 0.0, 0.0, 10.321], ["Ti", 1.406, 2.032, 11.744], ["Al", 0.0, 0.0, 13.147], ["Ti", 1.406, 2.032, 14.543], ["Al", 0.0, 0.0, 15.95], ["Ti", 1.406, 2.032, 17.357], ["Al", 0.0, 0.0, 18.753], ["Ti", 1.406, 2.032, 20.156], ["Al", 0.0, 0.0, 21.579], ["Ti", 1.406, 2.032, 22.998], ["Al", 0.0, 0.0, 24.291]], "their_moments_muB": [0.0, 0.03, -0.01, 0.73, -0.01, -0.2, 0.01, -0.2, -0.01, 0.73, -0.01, 0.03, 0.0]}, "notes_on_the_results": {"doubts": ["It has moments in r²SCAN, unlike the bulk in these runs. r²SCAN tends to overestimate a metal's moments, so they may be too large or spurious.", "The methods differ by over half on the largest moment, which is part of their spread."]}, "run_times": ["r²SCAN relaxation of a bulk crystal, in VASP, 3 runs (1 to 2 atoms): 12 to 28 s each on 16 vCPUs (AMD EPYC).", "r²SCAN bands of a bulk crystal, in VASP (2 atoms): 629 s on 16 vCPUs (Intel Xeon).", "PBEsol relaxation of a bulk crystal, in VASP, 4 runs (1 to 2 atoms): 6 to 22 s each on 16 vCPUs (AMD EPYC).", "PBEsol bands of a bulk crystal, in VASP (2 atoms): 284 s on 16 vCPUs (AMD EPYC).", "RPBE relaxation of a bulk crystal, in VASP, 4 runs (1 to 2 atoms): 6 to 23 s each on 16 vCPUs (AMD EPYC).", "RPBE bands of a bulk crystal, in VASP (2 atoms): 62 s on 16 vCPUs (AMD EPYC).", "PBEsol relaxation of a film, in VASP, 2 runs (13 atoms): 259 to 599 s each on 16 vCPUs (AMD EPYC).", "r²SCAN relaxation of a film, in VASP, 2 runs (13 atoms): 867 to 1,497 s each on 16 vCPUs (AMD EPYC).", "r²SCAN single point of a film, in VASP, 4 runs (13 atoms): 1,662 to 18,106 s each on 16 vCPUs (AMD EPYC, Intel Xeon).", "r²SCAN bands of a film, in VASP (13 atoms): 18,597 s on 16 vCPUs (Intel Xeon).", "r²SCAN single point of a bulk crystal, in VASP, 2 runs (1 to 2 atoms): 20 to 128 s each on 16 vCPUs (AMD EPYC).", "PBEsol bands of a film, in VASP (13 atoms): 9,974 s on 16 vCPUs (AMD EPYC).", "PBEsol single point of a film, in VASP (13 atoms): 746 s on 16 vCPUs (AMD EPYC).", "PBEsol single point of a bulk crystal, in VASP, 2 runs (1 to 2 atoms): 5 to 34 s each on 16 vCPUs (AMD EPYC).", "RPBE bands of a film, in VASP (13 atoms): 9,650 s on 16 vCPUs (AMD EPYC).", "RPBE single point of a film, in VASP (13 atoms): 847 s on 16 vCPUs (AMD EPYC).", "RPBE single point of a bulk crystal, in VASP, 2 runs (1 to 2 atoms): 36 to 37 s each on 16 vCPUs (AMD EPYC)."]}